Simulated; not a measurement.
{"formula": "Ba2InO3F", "space_group": "P4/nmm", "property": "surface energy and band edges", "of": {"face": "(1 0 2)", "termination": "O, with In (out of InO) at 0.18 Å, half a plane of Ba at 0.92 Å, O at 1.27 Å, O (out of InO) at 1.79 Å and F at 2.39 Å beneath it as cut"}, "method": {"name": "r²SCAN on a slab, with HSE06 for the band edges that are marked so", "program": "dft", "known_error": "In our tests on ten faces, ionisation energies were on average 0.4 eV off in HSE06 and 0.8 in r²SCAN, and up to 1.1 and 1.7 too low (MgO), and seven faces' affinities 0.3 and 0.4 eV off on average, and up to 0.9 and 1.2; the surface energy is untested."}, "notes": ["The band edges are the crystal's own, and leave out the face's states in the gap.", "The cut isn't flat, but goes round some atoms.", "The cut breaks 11.8 Ba–O (2.68 to 3.02 Å), 8.8 Ba–F (2.70 to 3.02 Å), 2.9 In–F (2.67 Å) and 2.9 In–O (2.12 Å) bonds per nm², for the two new faces together.", "The slab is bare and stoichiometric. A learned potential (PET-OMat) chose its cut and starting positions, from which r²SCAN relaxed it, with its middle held. A reconstruction may have been missed.", "The remaining notes are on the crystal's structure and ground state.", "The gap in r²SCAN is typically 20 to 30% too narrow, by our tests."], "values": {"surface_energy_J_per_m2": 0.79, "ionisation_energy_eV": 3.71, "electron_affinity_eV": 0.88, "ionisation_energy_hse06_eV": 4.18, "electron_affinity_hse06_eV": 0.56, "gap_at_face_eV": 1.23, "empty_surface_states_below_conduction_bottom_eV": 1.59, "tensile_surface_stress_averaged_over_directions_N_per_m": 0.8, "outer_atoms_move_out_from_slab_middle_A": {"O": 0.07}}, "structure": {"origin_choice": 2, "cell": {"a": 4.178, "c": 13.923}, "sites": [["Ba", "2c", 0.25, 0.25, 0.1021], ["Ba", "2c", 0.25, 0.25, 0.3801], ["In", "2c", 0.25, 0.25, 0.7663], ["O", "2c", 0.25, 0.25, 0.9179], ["O", "4f", 0.75, 0.25, 0.2591], ["F", "2c", 0.25, 0.25, 0.5743]], "relaxed_in": "r²SCAN", "starting_structure": "a calculated one from the Materials Project", "slab": {"atoms": 70, "thickness_A": 17.9, "surface_cell": {"a": 4.18, "b": 16.24, "gamma": 90.0}}}, "ground_state": {"method": "r²SCAN", "program": "dft", "energy_above_hull_meV_per_atom": 0, "magnetic_order": "none"}, "run_times": {"this_property": ["The learned potential PET-OMat, first guess at the structure, which DFT may not use (14 atoms): 10 s on 4 vCPUs (AMD EPYC).", "The learned potential PET-OMat, screening and relaxations of candidate slabs, 3 runs (at most 128 atoms): from 34 s (1 face) to 2.8 min (12 faces) on 16 vCPUs, summing to 5.2 min.", "r²SCAN relaxation in a fixed cell (14 atoms, 16 k-points, cell with vacuum, 4 steps): 14 s on 4 vCPUs (AMD EPYC).", "r²SCAN relaxation in a fixed cell, 5 runs (cell with vacuum): from 13 s (28 atoms, 16 k-points, 4 steps) to 47 s (70 atoms, 4 k-points, 7 steps) on 16 vCPUs (AMD EPYC), summing to 2.6 min.", "r²SCAN single point, 8 runs: from 8 s (14 atoms, 25 k-points, cell with vacuum) to 39 s (42 atoms, 3 k-points, cell with vacuum) on 4 vCPUs (AMD EPYC), summing to 2.2 min.", "r²SCAN single point, 4 runs (10 k-points, cell with vacuum): from 17 s (42 atoms) to 39 s (70 atoms) on 16 vCPUs (AMD EPYC), summing to 1.8 min.", "r²SCAN single point with band energies, 3 runs (cell with vacuum): from 15 s (28 atoms, 25 k-points, bands at 23 k-points) to 88 s (70 atoms, 10 k-points, bands at 21 k-points) on 16 vCPUs (AMD EPYC), summing to 3.0 min.", "r²SCAN single point with band energies (14 atoms, 36 k-points, bands at 1 k-point): 9 s on 4 vCPUs (AMD EPYC).", "HSE06 single point with band energies (14 atoms, 36 k-points, bands at 1 k-point): 13 s on 16 vCPUs (AMD EPYC).", "HSE06 single point, 3 runs (cell with vacuum): from 9 s (14 atoms, 9 k-points) to 40 s (42 atoms, 3 k-points) on 16 vCPUs (AMD EPYC), summing to 84 s.", "Together these used 4.0 vCPU-hours.", "These runs were for 3 cuts of its faces together."]}}